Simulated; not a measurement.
{"formula": "Cu2CdSnSe2S2", "space_group": "Fmm2", "property": "point defect", "of": {"defect": "S vacancy"}, "method": {"name": "HSE06 supercell at one k-point, with the atoms held where r²SCAN left them after a search in PBEsol, and corrected for its size", "program": "VASP 6.6.1, with our DFT code for the band gap and the permittivities, and pydefect 0.10.1 for the correction", "known_error": "Seven anion vacancies' levels were 0.5 eV from measured ones on average."}, "notes": ["The remaining notes are on the crystal's structure and ground state.", "r²SCAN puts Cu's and Ag's filled d levels too high, so such a compound's gap is typically 0.6 to 1.1 eV too narrow, and can close."], "caution": "Some of these results are doubtful; see the notes after them.", "structure": {"cell": {"a": 8.08, "b": 8.071, "c": 11.194}, "sites": [["Cu", "8b", 0.25, 0.25, 0], ["Cd", "4a", 0, 0, 0.2282], ["Sn", "4a", 0, 0, 0.7345], ["Se", "8d", 0.2464, 0, 0.8776], ["S", "8c", 0, 0.2393, 0.5976]], "relaxed_in": "r²SCAN", "starting_structure": "a calculated one from the Open Quantum Materials Database"}, "values": {"host_band_gap_eV": 0.86, "stable_charges": [0], "further_charges_may_be_stable": true, "transition_levels": []}, "ground_state": {"method": "r²SCAN", "program": "our DFT code", "energy_above_hull_meV_per_atom": 20, "magnetic_order": "none"}, "notes_on_the_results": {"notes": ["Charges from +2 to 0 were calculated, in a supercell of 48 atoms whose images lie 10.6 Å apart. There, at one mean-value k-point, away from Γ, VASP relaxed six defect structures with PBEsol, and then, with r²SCAN, the best at each charge that the defect held. A relaxation stops, often at its first step in the second functional, once it is predicted to gain under 4 meV more in the first or 8 meV in the second, and that gain is counted. One that runs out of steps may have up to 50 meV left. The size correction (after Kumagai and Oba) uses a static permittivity of 12.5 to 12.8 by axis, from our DFT code's perturbation theory with r²SCAN. That functional gives this crystal a direct gap of only 0.19 eV, so the permittivity is a rough one, from a coarse k-mesh that avoids the points of high symmetry.", "VASP then ran HSE06 on one of the defect's structures and on the perfect cell, with the atoms held. Those are the states that were stable in r²SCAN or might become so, and the hybrid hasn't tested any other charge. The valence-band top is the perfect cell's highest level, moved by r²SCAN's step from its k-point to the true top, and the gap of 0.9 eV is HSE06's by our DFT code. These values leave out spin–orbit coupling, which narrows the ground state's gap by 0.02 eV.", "The defect is neutral at every Fermi level, with no level found in the gap. No positive state was found to be stable in the gap. No negative state was found to be stable in the gap.", "Counting from the valence-band top, the study from r²SCAN's energies, in the same gap, has no level in the gap.", "At a charge of 0, its 2 nearest Cu (at first 2.30 Å away) move about 0.7 Å outwards, its nearest Sn (at first 2.47 Å away) moves about 0.5 Å inwards, and its nearest Cd (at first 2.56 Å away) moves about 0.3 Å inwards.", "No run was made at a negative charge, since the search stops where PBEsol shows no level of the defect's own for more electrons, so such a state isn't ruled out."]}, "run_times": {"this_property": ["Our DFT code, r²SCAN single point (8 atoms, 4×4×4 k-mesh): 8 s on 4 vCPUs (AMD EPYC).", "Our DFT code, HSE06 single point with band energies, 2 runs (8 atoms, 75 k-points): 71 s (bands at 2 k-points) and 96 s (bands at 4 k-points) on 16 vCPUs (AMD EPYC).", "Our DFT code, HSE06 single point (8 atoms, 75 k-points): 55 s on 16 vCPUs (AMD EPYC).", "Our DFT code, r²SCAN single point with band energies (8 atoms, 5×5×5 k-mesh, bands at 4 k-points): 13 s on 4 vCPUs (AMD EPYC).", "Our DFT code, r²SCAN DFPT permittivity and Born charges with their ground state (8 atoms, 4×4×4 k-mesh): 3.3 min on 16 vCPUs (AMD EPYC).", "Our DFT code, r²SCAN DFPT Γ-point phonons with their ground state (8 atoms, 4×4×4 k-mesh): 11 min on 16 vCPUs (AMD EPYC).", "pydefect, finite-size charge corrections, 3 runs: 2 to 3 s each on 4 vCPUs (AMD EPYC), summing to 7 s.", "Its runs, timed or not, include those on the perfect crystal, and the semilocal search for the defect's structures."]}}